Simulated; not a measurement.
{"formula": "Ca3Pd7B2", "space_group": "R-3m", "property": "Bader charges", "method": {"name": "r²SCAN, with Bader's analysis of the density", "program": "our DFT code", "known_error": "In our tests on over 100 crystals, our DFT code's and VASP's mean charges of an element differed by 0.01 e in the median, and by about 0.3 e at most, in perchlorates, where our DFT code's match a calculation with all the electrons."}, "notes": ["Sites are numbered by element in the order of the structure's list, and are given only where an element's atoms differ by 0.05 e or more.", "A Bader charge is not an oxidation state: in a salt it's usually smaller, and in an alloy it also counts how the atoms share the space.", "Our own script averages the atoms' charges, and gives any maximum of the density on a bond between two like atoms of a non-metal or metalloid to those atoms.", "Electrons between the atoms, as in an electride, count as an atom's unless the density has a maximum there."], "values": {"mean_charges_e": {"Ca": 1.38, "Pd": -0.63, "B": 0.12}, "charges_of_unlike_sites_e": {"Pd1": -0.8, "Pd2": -0.6}, "mean_basin_volumes_Å3": {"Ca": 13.8, "Pd": 20.4, "B": 7.4}}, "structure": {"cell": {"a": 5.502, "c": 22.732}, "sites": [["Ca", "3a", 0, 0, 0], ["Ca", "6c", 0, 0, 0.1447], ["Pd", "3b", 0, 0, 0.5], ["Pd", "18h", 0.166, 0.834, 0.3977], ["B", "6c", 0, 0, 0.3321]], "relaxed_in": "r²SCAN", "starting_structure": "a calculated one, made by putting other elements into a structure from the Materials Project or the Crystallography Open Database and relaxing it with the learned potential PET-OMat"}, "ground_state": {"method": "r²SCAN", "program": "our DFT code", "energy_above_hull_meV_per_atom": 22, "magnetic_order": "none"}, "run_times": {"this_property": ["Our DFT code, r²SCAN single point with Bader charges (12 atoms, 500 k-points): 39 s on 4 vCPUs (AMD EPYC)."]}}